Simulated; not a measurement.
{"formula": "BaCuCoF6", "space_group": "C2", "property": "lattice thermal conductivity", "of": {"temperature_K": 300}, "method": {"name": "harmonic phonons by finite displacements in r²SCAN+U", "program": "Our DFT code for the forces and phonopy 4.13 for the interpolation, with our own scripts for the force constants and sums", "known_error": "In our tests of r²SCAN, 11 of 136 crystals with a measured structure had an imaginary mode, and in 7 crystals whose lowest mode was at 20i to 73i cm⁻¹, VASP's lay within 9 cm⁻¹ of it."}, "notes": ["Wavevectors q are in the reciprocal axes of the conventional cell. After ≡ comes the shortest equivalent one.", "The remaining notes are on the crystal's structure and ground state.", "r²SCAN+U can choose the wrong magnetic order, or give one to a crystal that really has none."], "caution": "Some of these results are doubtful; see the notes after them.", "values": {"conductivity_W_per_m_K": null}, "structure": {"cell": {"a": 5.585, "b": 8.995, "c": 5.589, "beta": 92.92}, "sites": [["Ba", "2a", 0, 0, 0], ["Cu", "2b", 0, 0.6809, 0.5], ["Co", "2b", 0, 0.3393, 0.5], ["F", "4c", 0.138, 0.5218, 0.688], ["F", "4c", 0.1752, 0.2085, 0.7382], ["F", "4c", 0.1843, 0.8271, 0.6789]], "relaxed_in": "r²SCAN+U (U = 2.3 eV on Co)", "starting_structure": "a calculated one from the Alexandria database"}, "ground_state": {"method": "r²SCAN+U", "program": "our DFT code", "energy_above_hull_meV_per_atom": 41, "magnetic_order": "antiferromagnetic"}, "notes_on_the_results": {"notes": ["No conductivity was calculated, since the Boltzmann equation needs every phonon to be real.", "There are imaginary modes at 2 of the 6 wavevectors that were calculated. The lowest calculated mode is 38i cm⁻¹ at q = (1, 0, 1/2) ≡ (0, 1, 1/2). It has 43% of its kinetic energy on F and 40% on Ba. F moves furthest. So the crystal would distort at 0 K, unless zero-point motion prevents it. Heat can make such a structure stable, which harmonic phonons can't show.", "The remaining notes are on the crystal's structure and ground state.", "The crystal has moments on Cu, which has no U, and in our tests on such compounds the gap in r²SCAN+U was typically a third of HSE06's."]}, "run_times": {"this_property": ["Our DFT code, r²SCAN+U single point, 131 runs (spin-polarised): from 24 s (18 atoms, 96 k-points) to 1.7 min (36 atoms, 48 k-points) on 16 vCPUs, summing to 2.0 h.", "Our DFT code, PBEsol+U single point, 4 runs (18 atoms, spin-polarised): from 13 s (24 k-points, light settings) to 20 s (32 k-points) on 4 vCPUs (AMD EPYC), summing to 62 s.", "Our DFT code, PBEsol+U single point (18 atoms, 147 k-points, spin-polarised): 19 s on 16 vCPUs (AMD EPYC).", "Our DFT code, PBEsol+U search for the lowest filling of the orbitals, 2 runs (18 atoms, 12 k-points, spin-polarised, light settings): 11 s to 1.8 min each on 4 vCPUs (AMD EPYC).", "Our DFT code, PBEsol+U relaxation (18 atoms, 32 k-points, spin-polarised, 6 steps): 15 s on 16 vCPUs (AMD EPYC).", "Our DFT code, PBEsol+U single point with band energies, 2 runs (18 atoms, 147 k-points, spin-polarised): 30 s (bands at 46 k-points) and 43 s (bands at 90 k-points) on 16 vCPUs (AMD EPYC).", "Our DFT code, PBEsol+U DFPT permittivity and Born charges with their ground state (18 atoms, 72 k-points, 192-point k-mesh for the field's response in a reduced basis, spin-polarised): 8.1 min on 16 vCPUs (AMD EPYC).", "phonopy, phonon spectrum and thermal properties from given force constants (9 atoms): 3 s on 4 vCPUs (AMD EPYC).", "phonopy, phonon density of states from given force constants (9 atoms): 2 s on 4 vCPUs (AMD EPYC).", "Together these used 35 vCPU-hours."]}}